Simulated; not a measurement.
{"formula": "Mg2AsN3", "space_group": "Cmc2_1", "property": "point defect", "of": {"defect": "N vacancy", "site": ["N", "8b", 0.1494, 0.1884, 0.4138]}, "method": {"name": "r²SCAN supercell at one k-point, searched from several starting structures in PBEsol, corrected for its size, and set against HSE06's band edges", "program": "VASP 6.6.1, with our DFT code for the band edges and the permittivity, and pydefect 0.10.1 for the correction", "known_error": "Seven anion vacancies' levels were 0.6 eV from measured ones on average; formation energies were 0.5 eV off for Schottky and Frenkel pairs, nearly all in halides, and a like calculation of neutral oxygen vacancies was 0.8 eV off."}, "notes": ["Charges from +3 to −1 were calculated, in a supercell of 72 atoms whose images lie 9.9 Å apart. There, at one mean-value k-point, away from Γ, VASP relaxed twelve defect structures with PBEsol, and then, with r²SCAN, the best at each charge that the defect held. A relaxation stops, often at its first step in the second functional, once it is predicted to gain under 4 meV more in the first or 8 meV in the second, and that gain is counted. One that runs out of steps may have up to 50 meV left. The size correction (after Kumagai and Oba) uses a static permittivity of 7.6 to 10.5 by axis. Of two sites it is on the one that is lowest at a charge of +3, by 0.61 eV in PBEsol. Its other charges were started only there, and on another site its levels may differ.", "The remaining notes are on the crystal's structure and ground state.", "The gap in r²SCAN is typically 20 to 30% too narrow, by our tests."], "caution": "Some of these results are doubtful; see the notes after them.", "values": {"host_band_gap_eV": 4.1, "stable_charges": [2, 1, 0], "further_charges_may_be_stable": true, "transition_levels": [{"charges": "+2/+1", "above_valence_band_eV": 0.12, "below_conduction_band_eV": 3.98}, {"charges": "+1/0", "above_valence_band_eV": null, "below_conduction_band_eV": null}], "formation_energy_with_fermi_level_at_valence_band_top_eV": {"+3": -0.47, "+2": -0.85, "+1": -0.73, "0": null, "-1": 6.96}, "formation_energy_with_fermi_level_in_mid_gap_eV": 1.32, "growth_for_these_energies": {"chemical_potentials_from_elements_at_0_K_eV": {"N": -0.41}, "in_equilibrium_with": ["solid MgAs₄ from the Materials Project", "solid Mg₃AsN from the Materials Project"]}, "unpaired_electrons": {"+2": 1, "+1": 0, "0": 1}}, "structure": {"cell": {"a": 9.93, "b": 5.745, "c": 5.036}, "sites": [["Mg", "8b", 0.1661, 0.163, 0], ["As", "4a", 0, 0.3334, 0.5005], ["N", "4a", 0, 0.3675, 0.8674], ["N", "8b", 0.1494, 0.1884, 0.4138]], "relaxed_in": "r²SCAN", "starting_structure": "a calculated one, made by putting other elements into a structure from the Materials Project or the Crystallography Open Database and relaxing it with the learned potential PET-OMat"}, "ground_state": {"method": "r²SCAN", "program": "our DFT code", "energy_above_hull_meV_per_atom": 0, "magnetic_order": "none"}, "notes_on_the_results": {"notes": ["Aligned by the mean electrostatic potential, HSE06's valence-band top lies 0.63 eV below r²SCAN's, and its conduction-band bottom 0.19 eV above r²SCAN's, whose gap is 3.28 eV with the supercell's settings. Unless it is said below, a deep level stays put while those edges move, so its depth changes by that edge's shift.", "It isn't known whether the defect can turn negative.", "At a charge of +2, with one unpaired electron and 69% of the atoms' spin on three N and one As, its nearest As (at first 1.76 Å away) moves by under 0.05 Å on average, and its 3 nearest Mg (at first 2.07 to 2.10 Å away) move by 0.2 to 0.5 Å outwards. At a charge of +1, its nearest As (at first 1.76 Å away) moves about 0.15 Å inwards, and its 3 nearest Mg (at first 2.07 to 2.10 Å away) move by 0.1 to 0.4 Å outwards. At a charge of 0 the defect has the localised electron. 23% of its orbital is on one As, with 17% in all on two Mg and 20% in all on three N, up to 5.1 Å away. The As's 3 bonds to N, of 1.79 to 1.90 Å, lengthen by between 0.00 and 0.03 Å.", "By these energies the crystal can't form from N₂ at 1000 K and 1 bar (−1.03 eV for N), so the growth that needs the least of that gas is taken, whether or not it is the best.", "The following capture's numbers are only for information, and aren't settled, since the energy of one of its two charges isn't. At a charge of 0 the defect can capture a hole from the valence-band top, which frees 3.29 eV. The atoms then move, by 2.2 amu^½ Å in mass-weighted distance, and give 0.82 eV to phonons, so the emission peaks at 2.47 eV. Of that relaxation, 0.24 eV is the correction for the cell's size, mostly for the ions' polarisation beyond it. The motion and its forces are only those within the cell. By the forces that set off that motion, the phonons' mean energy is 55 meV, and so the Huang–Rhys factor is 15. That makes the band 0.50 eV wide at half its height in the cold, and 0.56 eV at 300 K. The two states' parabolas cross 1.9 eV up, which is the classical barrier to capture without light. Any error in HSE06's gap passes into these energies.", "That near the valence-band top, and at so high a charge, (+2/+1) may not lie in the gap at all, given the error of the correction for the cell's size.", "At a charge of 0 the electron is loosely trapped. In our tests such ones came out up to 1.1 eV deeper than in HSE06, so that charge's energy and levels aren't settled. A separate search, for the crystal's doping limits, found this defect lower, with a formation energy at the valence-band top of 4.47 eV at a charge of −1, 9.17 eV at −2 and 14.05 eV at −3, though perhaps on another site. So a stable charge or a level may be missing or wrong here.", "These numbers aren't settled, and are only for information. With the Fermi level at the valence-band top, the formation energy came out at 2.57 eV at a charge of 0. A localised carrier's energy is from an orbital of the distorted cell without it, and moves with its band edge from r²SCAN to HSE06. Counted from the valence-band top, the runs put the level (+1/0) at 3.29 eV.", "With the Fermi level less than 0.73 eV above the valence-band top its energy is below zero, so it would form until it had pushed the Fermi level back.", "At a charge of +3, where it isn't stable, the last carriers may be the band's own, which only so small a cell holds near the defect. The size correction reaches 1.7 eV, so the energy at a charge of +3 is less sure. The level (+2/+1) lies inside r²SCAN's own valence band, and would leave the gap if it moved with that edge to HSE06's. HSE06 often makes so wide a gap too narrow, by a few tenths of an eV or, in the widest, by over 2 eV, so levels may lie further from one edge or both than is given, and one just inside the true gap may be missed. The edges' error also passes into the formation energies of charged states, and of those with a shallow or localised carrier."]}, "run_times": {"this_property": ["Our DFT code, r²SCAN single point (12 atoms, 72 k-points): 6 s on 4 vCPUs (Intel Xeon 6975P-C).", "Our DFT code, HSE06 single point with band energies (12 atoms, 36 k-points, bands at 3 k-points): 38 s on 16 vCPUs (Intel Xeon).", "Our DFT code, r²SCAN single point with band energies (12 atoms, 126 k-points, bands at 4 k-points): 8 s on 4 vCPUs (AMD EPYC 9R14).", "Our DFT code, r²SCAN DFPT Γ-point phonons, permittivity and Born charges with their ground state (12 atoms, 72 k-points, further k-points of its own for the field's response): 28 s on 16 vCPUs (AMD EPYC).", "pydefect, finite-size charge corrections, 16 runs: 2 to 3 s each on 4 vCPUs, summing to 37 s.", "Its runs, timed or not, include those on the perfect crystal, and any on an element, but not those behind its hull of competing phases."]}}